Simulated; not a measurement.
{"formula": "BaHoCo4O7", "space_group": "Cmc2_1", "property": "effective masses", "method": {"name": "r²SCAN+U without spin–orbit coupling or phonons, as the bare bands' conductivity masses, averaged over each edge's carriers at 300 K", "program": "Our DFT code and BoltzTraP2 26.3.1"}, "notes": ["A carrier's mass is the harmonic mean over directions.", "The distance to the next band is the least at one k-point, among the states within 0.1 eV of the edge.", "Real 4f levels, which are left out, can lie within the gap, and then take the place of a band edge.", "The moments are held in their order, which a real crystal may have lost at 300 K. Another order, even of nearly the same energy, can halve or double a heavy mass.", "Values are capped at 50 mₑ. A heavier mass is only rough, and the interpolation's noise can make it far too light.", "These masses can depend strongly on the U, and with the same U two codes differed by a quarter in one of our tests. Real carriers in such a crystal may hop as small polarons, which are left out.", "The remaining notes are on the crystal's structure and ground state.", "Ho is calculated as trivalent, with its 4f electrons held in the core, so their moment and levels are left out. Its PAW file is pslibrary's, regenerated with an added f projector that was set by agreement with VASP.", "In our tests on oxides, the gap in r²SCAN with a U missed measured ones by 0.5 eV on average, and was about as often too wide as too narrow.", "r²SCAN+U can choose the wrong magnetic order, or give one to a crystal that really has none.", "With a U, an order of the d orbitals can distort a crystal far more than it really does."], "caution": "Some of these results are doubtful; see the notes after them.", "values": {"electron_mass_mₑ": 16, "electron_masses_by_direction_mₑ": {"along a": 8.2, "along c": 15, "along b": "over 50"}, "electron_density_of_states_mass_mₑ": 9.3, "effective_density_of_conduction_states_at_300_K_per_cm3": 7.1e+20, "distance_to_the_next_conduction_band_of_its_spin_eV": 0.0, "hole_mass_mₑ": 4.4, "hole_masses_by_direction_mₑ": {"along a": 2.1, "along c": 4.8, "along b": "over 50"}, "hole_density_of_states_mass_mₑ": 7.1, "effective_density_of_valence_states_at_300_K_per_cm3": 4.7e+20, "distance_to_the_next_valence_band_of_its_spin_eV": 0.0}, "structure": {"cell": {"a": 6.321, "b": 10.917, "c": 10.273}, "sites": [["Ba", "4a", 0, 0.1819, 0], ["Ho", "4a", 0, 0.1539, 0.3688], ["Co", "4a", 0, 0.3405, 0.6764], ["Co", "4a", 0, 0.4987, 0.4384], ["Co", "8b", 0.2454, 0.0977, 0.6914], ["O", "4a", 0, 0.0311, 0.7809], ["O", "4a", 0, 0.3348, 0.4848], ["O", "4a", 0, 0.4924, 0.2552], ["O", "8b", 0.2311, 0.4117, 0.0008], ["O", "8b", 0.2346, 0.2287, 0.2307]], "relaxed_in": "r²SCAN+U (U = 2.3 eV on Co)", "starting_structure": "a calculated one from the Materials Project"}, "ground_state": {"method": "r²SCAN+U", "program": "our DFT code", "energy_above_hull_meV_per_atom": 9, "magnetic_order_without_4f_moments": "antiferromagnetic"}, "notes_on_the_results": {"notes": ["Electrons: 8.17 mₑ along a, 15.3 along c and 980 along b, with a harmonic mean of 15.9. Their density-of-states mass, with all bands and valleys, is 9.31 mₑ. At the edge's own wavevector, the next band of its spin lies 0.08 eV higher. Among the states within 0.1 eV of the edge, that vertical distance falls to zero.", "Holes: 2.11 mₑ along a, 4.77 along c and 190 along b, with a harmonic mean of 4.35. Their density-of-states mass, with all bands and valleys, is 7.08 mₑ. Two bands of one spin meet at the edge, to within 5 meV.", "The gap of these bands, 1.06 eV, is well under HSE06's, 2.15, but HSE06 can overstate the gaps of such compounds, so either may be the nearer.", "The magnetic cell is twice as large as the crystal's primitive cell. That folds the bands, so the next band can be the same one, brought from another wavevector.", "The remaining notes are on the crystal's structure and ground state.", "The crystal's relaxation began in space group P6_3mc with 26 atoms in the primitive cell, and didn't keep that symmetry."], "on_the_method": {"known_error": "We have no test on magnets or on bands as narrow as its electrons' and holes', whose masses depend strongly on the functional and the U, and whose real carriers often hop as small polarons."}}, "run_times": {"this_property": ["Our DFT code, r²SCAN+U single point with band energies, 8 runs (52 atoms, 54 k-points, spin-polarised): from 72 s (bands at 2 k-points) to 8.1 min (bands at 160 k-points) on 16 vCPUs (AMD EPYC), summing to 42 min.", "BoltzTraP2, band interpolation and Boltzmann transport (52 atoms, 32 bands, 197 irreducible k-points): 6 s on 4 vCPUs (Intel Xeon).", "Together these used 11 vCPU-hours."]}}